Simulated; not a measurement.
{"formula": "Sc2Rh4GaAl", "space_group": "P4/mmm", "property": "electric field gradients and quadrupole couplings", "method": {"name": "r²SCAN", "program": "dft", "known_error": "In our tests on 74 crystals, 83 quadrupole couplings of various elements lay typically 10% from the measured ones, and within 25% four times in five, though small ones can be far off."}, "notes": ["The gradients are for atoms at rest. Vzz is the tensor's principal value of largest size. A coupling is the size of eQVzz/h, for the isotope's tabulated quadrupole moment Q (Stone, IAEA, INDC(NDS)-0833, 2021). A site's number counts its element's sites in the structure's order."], "caution": "Some of these results are doubtful; see the notes after them.", "structure": {"cell": {"a": 4.372, "c": 6.185}, "sites": [["Sc", "1a", 0, 0, 0], ["Sc", "1d", 0.5, 0.5, 0.5], ["Rh", "4i", 0, 0.5, 0.2482], ["Ga", "1b", 0, 0, 0.5], ["Al", "1c", 0.5, 0.5, 0]], "relaxed_in": "r²SCAN", "starting_structure": "a calculated one from the Open Quantum Materials Database"}, "values": {"sites": {"Sc1": {"Vzz_1e21_V_per_m2": 0.8, "asymmetry": 0.0, "isotope": "45Sc", "quadrupole_coupling_size_MHz": 4.23, "highest_NQR_line_MHz": 0.906}, "Sc2": {"Vzz_1e21_V_per_m2": -0.79, "asymmetry": 0.0, "isotope": "45Sc", "quadrupole_coupling_size_MHz": 4.19, "highest_NQR_line_MHz": 0.897}, "Rh": {"Vzz_1e21_V_per_m2": 0.04}, "Ga": {"Vzz_1e21_V_per_m2": 0.08, "asymmetry": 0.0, "isotope": "69Ga", "quadrupole_coupling_size_MHz": 0.32, "highest_NQR_line_MHz": 0.16}, "Al": {"Vzz_1e21_V_per_m2": -0.03}}}, "ground_state": {"method": "r²SCAN", "program": "dft", "energy_above_hull_meV_per_atom": 0, "magnetic_order": "none"}, "notes_on_the_results": {"notes": ["By Löwdin's projections, Al's p orbital along the axis of Vzz holds 0.79 electrons, and the two across it 0.79 each on average. These counts move charge from anions to cations, so they compare only between sites with like neighbours, and to about 0.03 electron. In our tests an imbalance of under 0.2 electron followed the gradient poorly.", "At Sc1, Sc2, Rh and Ga, a coarser mesh of k-points may change the gradient by up to a quarter, or by 0.04 × 10²¹ V/m² where it is small.", "At Rh the asymmetry comes out as 0.83. Only Vzz is given as a value, and it shows only that the gradient is near zero, since in a metal so small a one may be mostly the k-mesh's noise.", "At Al the asymmetry comes out as 0.00, with Vzz along c, and 27Al's coupling and highest NQR line as 0.107 and 0.032 MHz. Only Vzz is given as a value, and it shows only that the gradient is near zero, since in a metal so small a one may be mostly the k-mesh's noise.", "Where the asymmetry is near 1, Vzz's sign and axis say little."]}, "run_times": {"this_property": ["r²SCAN single point with electric field gradients (8 atoms, 3,380 k-points): 13 s on 16 vCPUs (AMD EPYC).", "r²SCAN single point with electric field gradients (8 atoms, 1,694 k-points): 25 s on 4 vCPUs (AMD EPYC).", "r²SCAN single point (8 atoms, 720 k-points): 20 s on 4 vCPUs (AMD EPYC).", "Together these used 6.5 vCPU-minutes."]}}